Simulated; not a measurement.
{"formula": "KTl2AsCl6", "space_group": "R-3", "property": "refractive index and optical absorption", "method": {"name": "r²SCAN+rVV10 by independent particles, moved to HSE06's gap, without excitons, local fields, phonons or spin–orbit coupling", "program": "dft", "known_error": "In our tests on 54 crystals with direct gaps over 1.2 eV, it missed the refractive index measured below the gap by 3% on average, while Abbe numbers were about a quarter too high, and absorption near the edge was often only half the measured."}, "notes": ["The onsets rest on HSE06's gap, which is too narrow in such halides, and leave out excitons, which lower a real edge and so take back part of that error. In our tests on five, that gap lay from 1.5 eV under the measured edge of absorption to 0.3 above it.", "In our tests on five halides of Tl or Pb, HSE06's gap with the coupling was 0.4 to 1.0 eV narrower than the measured one.", "Coordinates of k are in the reciprocal axes of the conventional cell.", "The remaining notes are on the crystal's structure and ground state.", "Without spin–orbit coupling, the gap in r²SCAN+rVV10 of a halide of Tl or Pb is typically about 10% too narrow."], "caution": "Some of these results are doubtful; see the notes after them.", "values": {"refractive_index_at_long_wavelengths": 2.01, "electronic_permittivity": 4.02, "refractive_index_at_589_nm": 2.08, "refractive_index_at_589_nm_by_polarisation": {"across c": 2.08, "along c": 2.09}, "birefringence_at_long_wavelengths": 0.004, "birefringence_at_589_nm": 0.007, "abbe_number": 18, "onset_of_direct_absorption_at_1_per_μm_eV": 4.43, "onset_above_band_gap_eV": 0.22, "onset_of_direct_absorption_at_10_per_μm_eV": 4.46, "direct_absorption_at_589_nm_per_μm": 0, "efficiency_of_an_ideal_solar_cell_0.5_μm_thick_by_direct_absorption_percent": 0.0}, "structure": {"cell": {"a": 7.826, "c": 16.632}, "sites": [["K", "3a", 0, 0, 0], ["Tl", "6c", 0, 0, 0.2616], ["As", "3b", 0, 0, 0.5], ["Cl", "18f", 0.0476, 0.2807, 0.5868]], "relaxed_in": "r²SCAN+rVV10", "starting_structure": "a calculated one from the Alexandria database"}, "ground_state": {"method": "r²SCAN+rVV10", "program": "dft", "energy_above_hull_meV_per_atom": 39, "magnetic_order": "none"}, "notes_on_the_results": {"notes": ["Every transition is moved up by 0.63 eV, which makes the least direct gap 4.43 eV, as in HSE06. The band gap in HSE06 is 4.20 eV, and without phonons nothing is absorbed between the two.", "The transition across r²SCAN+rVV10's least direct gap, at the zone-boundary point k = (0.5, 0, 0.5), is allowed: its Kane energy 2|p|²/m is 1.53 eV, as a mean over polarisations (1.9 across c and 0.78 along c).", "Up to 11 eV, the mean ε₂, smoothed by 0.1 eV, has peaks of 5.9 at 4.7 eV, 10 at 6.6 eV and 1.5 at 9.4 eV.", "Spin–orbit coupling, which is left out, narrows the least direct gap by 0.10 eV, and may move the onsets by as much."]}, "run_times": {"this_property": ["HSE06 single point with band energies (10 atoms, 3×3×3 k-mesh, bands at 3 k-points): 22 s on 16 vCPUs (Intel Xeon).", "r²SCAN+rVV10 single point with independent-particle optics (10 atoms, 4×4×4 k-mesh, 99 bands, k·p interpolation between the k-points): 37 s on 4 vCPUs (Intel Xeon).", "r²SCAN+rVV10 single point with independent-particle optics (10 atoms, 4×4×4 k-mesh, 1 k-point for the optics, 26 empty bands): 20 s on 4 vCPUs (Intel Xeon).", "Together these used 9.7 vCPU-minutes."]}}